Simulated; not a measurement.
{"formula": "SrO", "space_group": "P6_3/mmc", "property": "band gap under pressure", "method": {"name": "r²SCAN, from cells of slightly less and more volume with the shape and atoms relaxed, at 0 K", "program": "dft", "known_error": "In our tests of r²SCAN on nine mostly stiff crystals without moments, the gap's dE/d ln V was on average 1.0 eV from the measured one and its dE/dP 7 meV per GPa, though a soft crystal's error per GPa can be many times that."}, "notes": ["The remaining notes are on the crystal's structure and ground state.", "The gap in r²SCAN is typically 20 to 30% too narrow, by our tests."], "caution": "Some of these results are doubtful; see the notes after them.", "values": {"gap_slope_with_pressure_meV_per_GPa": 7.9, "gap_slope_with_log_volume_eV": -0.7, "least_direct_gap_slope_with_log_volume_eV": -6.07, "hydrostatic_bulk_modulus_GPa": 89.7}, "measured": ["Measured on SrO (Fm-3m): bulk modulus 90.6 GPa (isothermal, powder XRD compression).", "Measured on SrO (rock salt, Fm-3m): bulk modulus 89.26 GPa (single crystal, 298 K, isothermal, ultrasonic pulse).", "Measured on SrO (halite, Fm-3m): bulk modulus 91 GPa (298 K, isothermal)."], "structure": {"cell": {"a": 3.547, "c": 6.209}, "sites": [["Sr", "2c", "1/3", "2/3", 0.25], ["O", "2a", 0, 0, 0]], "relaxed_in": "r²SCAN", "starting_structure": "a calculated one from the Open Quantum Materials Database"}, "ground_state": {"method": "r²SCAN", "program": "dft", "energy_above_hull_meV_per_atom": 91, "band_gap_eV": 3.54, "magnetic_order": "none"}, "notes_on_the_results": {"notes": ["With 2% less and more volume (steps of 0.02 in ln V), and the shape and atoms relaxed, the pressure changes by +1.87 and −1.72 GPa, which is a bulk modulus of 89.7 GPa. Each 1% of volume changes a by 0.36% and c by 0.28%.", "The r²SCAN gap changes by +13 meV when squeezed and by −15 meV when stretched, so dE/d ln V is −0.70 eV and dE/dP is 7.9 meV per GPa.", "The least direct gap changes by +115 meV when squeezed and by −127 meV when stretched, so its dE/d ln V is −6.07 eV and its dE/dP is 67.6 meV per GPa.", "A slope of under 1 eV in the volume is within the method's error, so even its sign is unsure.", "The remaining notes are on the crystal's structure and ground state.", "The crystal lies 91 meV per atom above another structure of this formula, a measured one (COD 7200689) in space group Fm-3m."]}, "run_times": {"this_property": ["r²SCAN relaxation in a fixed cell, 5 runs (4 atoms, 726 k-points, 1 step): 8 to 10 s each on 4 vCPUs (AMD EPYC), summing to 44 s.", "r²SCAN single point with band energies, 3 runs (4 atoms, 196 k-points, bands at 49 k-points): 5 to 7 s each on 4 vCPUs (AMD EPYC), summing to 18 s.", "Together these used 4.1 vCPU-minutes."]}}